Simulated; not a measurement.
{"material": "PtPb₄ on Cd₂SeTe(001)", "family": "metallic compounds on III–V and II–VI semiconductors", "design": {"semiconductor": "Cd2SeTe", "face": "(001)", "contact": "PtPb4"}, "name": "PtPb₄ on Cd₂SeTe(001)", "semiconductor": "Cd2SeTe", "semiconductor_face": "(001)", "contact": "PtPb4", "contact_structure": "relaxed from COD 1539051", "contact_space_group": "P4/nbm", "spin": "none, so any magnetic order is left out", "terminating_element": null, "segregated_element": null, "method": "Periodic cells of alternating semiconductor and contact, each with two interfaces and its own orientation of the contact, which takes the strain. The learned potential PET-MAD chose each cell's endings and arrangement. Our DFT code then relaxed all but the semiconductor's middle in r²SCAN (PAW, 480 eV). A barrier joins r²SCAN's Fermi level to the bulk's HSE06 band edges through the electrostatic potential in that middle, with spin–orbit coupling in the valence edge. It and the interface energy are means of the cell's two interfaces. The interface energy is against the bulk semiconductor and the strained contact, whose strain energy is the learned potential's, at the chemical potentials given, which are in the middle of any range that is left free, and against the pure element for any added atoms. That with no reservoir has each cell at the potentials that favour it least, of those that the two crystals allow with the difference between the two mixed elements held as given. A relaxation has settled once its forces are under 0.12 eV/Å and the next step promises under 0.03 eV, or once they are under 0.35 eV/Å and two steps have gained under 0.03 eV.", "check_against_measurements": {"summary": "This method failed its comparison with measurements on such contacts. Against 47 published barriers of cleanly laid contacts on III–V crystals, nearly all pure metals and two on an antimony-covered face, it was 0.30 eV off (root mean square), and 0.19 eV too low on average. The difference between two contacts on one crystal was 0.22 eV off, which is worse than the 0.17 eV of predicting none, though the difference between two semiconductors under one metal did beat that. These compounds, the ordered alloys and interface energies are unchecked. So these values are this method's, and aren't known to be a real contact's.", "properties": {}}, "notes": ["with one cell, the barrier is that of the arrangement found, and another search could give a different one", "every interface is clean and at 0 K; the search lets the outer 3 to 4 Å of each crystal mix, which for a reactive metal can take up most or all of the contact, as that may be only 11 Å thick", "the search is short and can miss the lowest arrangement, and the barriers have no image lowering or band bending", "the k-mesh is shifted to leave out the zone's centre, so states at a band's very edge aren't sampled; a negative barrier means that the Fermi level lies in the band, and its size is rough", "VASP supplied the band edges' small steps from the k-mesh to the true extrema, and the spin–orbit shift", "the two mixed elements' chemical potentials differ as the energies of formation of CdSe and CdTe do, or as nearly as the contact allows", "Cd₂SeTe is an ordered crystal, which stands for the alloy with equal parts", "a parent compound's calculated gap is 0.2 to 0.4 eV too narrow, so this crystal's is probably narrower than the real alloy's", "the comparison with measurements above has no II–VI crystal; in a separate one, electron barriers on ZnS, ZnTe and CdTe were nearly 0.4 eV too low"], "caution": "Some of these results are doubtful; see the notes after them.", "electron_barrier_eV": 0.07, "hole_barrier_eV": 1.02, "hse06_band_gap_eV": 1.1, "interface_energy_J_per_m2": 0.33, "interface_energy_with_no_reservoir_J_per_m2": 0.59, "values_are": "means over the cells", "cells_without_a_result": 0, "barrier_standard_error_eV": 0.14, "barrier_standard_error_is": "from the 0.14 eV by which such a contact's cells usually scatter", "chemical_potentials_against_the_elements_eV": {"Cd": -0.55, "Se": -0.95, "Te": -0.55, "Pt": -0.42, "Pb": -0.1}, "cells": [{"contact_face": "(100)", "contact_strains_percent": [4.8, -5.6], "area_angstrom2": 40.5, "formula": "Cd16Pb22Pt5Se8Te10", "electron_barrier_eV": 0.07, "hole_barrier_eV": 1.02, "interface_energy_J_per_m2": 0.33, "rough_electron_barriers_at_the_semiconductors_upper_and_lower_faces_from_the_field_in_its_middle_eV": [-0.04, 0.18], "k_mesh": [4, 4, 1], "largest_force_eV_per_angstrom": 0.075, "relaxation_settled": true, "thickest_mixed_layer_angstrom": 0.0, "contact_atoms": 27, "contact_atoms_over_3.6_angstrom_from_the_semiconductors": 23, "structure_from_the_learned_potential": {"lattice_angstrom": [[4.5, 4.501, 0.0], [-4.5, 4.501, 0.0], [-2.393, 2.021, 47.02]], "species": ["Pt", "Pb", "Pb", "Pb", "Pb", "Te", "Te", "Cd", "Cd", "Se", "Se", "Cd", "Cd", "Te", "Te", "Cd", "Cd", "Se", "Se", "Cd", "Cd", "Te", "Te", "Cd", "Cd", "Se", "Se", "Cd", "Cd", "Te", "Te", "Cd", "Cd", "Se", "Se", "Cd", "Cd", "Te", "Te", "Pb", "Pb", "Pt", "Pb", "Pb", "Pb", "Pb", "Pt", "Pb", "Pb", "Pb", "Pb", "Pt", "Pb", "Pb", "Pb", "Pb", "Pt", "Pb", "Pb", "Pb", "Pb"], "cartesian_positions_angstrom": [[0.175, 6.973, -15.73], [0.369, 4.466, -14.514], [3.651, 4.706, -14.339], [-2.65, 2.949, -13.308], [-2.302, 6.446, -12.971], [-0.163, 2.245, -11.02], [-0.034, 6.737, -10.963], [-0.005, 0.05, -9.288], [0.041, 4.423, -9.276], [2.258, 4.499, -7.79], [-2.246, 4.5, -7.822], [-2.25, 6.751, -6.324], [2.25, 6.751, -6.324], [0.0, 6.751, -4.631], [0.0, 2.25, -4.631], [0.0, 0.0, -2.94], [0.0, 4.501, -2.94], [2.25, 4.501, -1.47], [-2.25, 4.501, -1.47], [-2.25, 6.751, 0.0], [2.25, 6.751, 0.0], [0.0, 6.751, 1.693], [0.0, 2.25, 1.693], [0.0, 0.0, 3.384], [0.0, 4.501, 3.384], [2.25, 4.501, 4.854], [-2.25, 4.501, 4.854], [-2.25, 6.751, 6.324], [2.25, 6.751, 6.324], [-0.0, 6.751, 8.025], [-0.0, 2.25, 8.026], [0.01, 4.501, 9.703], [-4.502, 4.499, 9.703], [-2.246, 4.498, 11.19], [2.254, 4.5, 11.202], [-2.253, 6.744, 12.655], [-2.23, 2.257, 12.66], [0.006, 6.747, 14.362], [0.009, 2.244, 14.387], [-0.021, 4.526, 16.454], [-4.441, 4.467, 16.452], [2.268, 4.501, 17.994], [-2.578, 2.608, 18.814], [-1.879, 6.398, 18.82], [0.235, 4.116, 20.006], [-0.196, 0.398, 20.006], [0.03, 6.761, 21.085], [1.966, 2.53, 22.339], [-1.911, 1.992, 22.346], [-4.162, 4.22, 23.303], [-0.29, 4.8, 23.298], [2.273, 4.511, 24.541], [-2.512, 2.581, 25.798], [-1.943, 6.434, 25.781], [0.311, 4.187, 26.726], [-0.282, 0.327, 26.746], [0.031, 6.748, 27.958], [1.933, 2.53, 29.174], [-1.903, 1.99, 29.256], [-4.143, 4.177, 30.183], [-0.318, 4.842, 30.194]]}, "structure_relaxed_in_r2scan": {"lattice_angstrom": [[4.5, 4.501, 0.0], [-4.5, 4.501, 0.0], [-2.338, 2.021, 46.928]], "species": ["Pt", "Pb", "Pb", "Pb", "Pb", "Te", "Te", "Cd", "Cd", "Se", "Se", "Cd", "Cd", "Te", "Te", "Cd", "Cd", "Se", "Se", "Cd", "Cd", "Te", "Te", "Cd", "Cd", "Se", "Se", "Cd", "Cd", "Te", "Te", "Cd", "Cd", "Se", "Se", "Cd", "Cd", "Te", "Te", "Pb", "Pb", "Pt", "Pb", "Pb", "Pb", "Pb", "Pt", "Pb", "Pb", "Pb", "Pb", "Pt", "Pb", "Pb", "Pb", "Pb", "Pt", "Pb", "Pb", "Pb", "Pb"], "cartesian_positions_angstrom": [[0.086, 6.951, -15.823], [0.448, 4.573, -14.524], [3.728, 4.654, -14.383], [-2.595, 2.856, -13.204], [-2.27, 6.465, -12.943], [-0.153, 2.25, -11.012], [-0.04, 6.737, -10.904], [-0.013, 0.06, -9.259], [0.046, 4.414, -9.246], [2.259, 4.5, -7.761], [-2.246, 4.502, -7.806], [-2.25, 6.751, -6.324], [2.25, 6.751, -6.324], [0.0, 6.751, -4.631], [0.0, 2.25, -4.631], [0.0, 0.0, -2.94], [0.0, 4.501, -2.94], [2.25, 4.501, -1.47], [-2.25, 4.501, -1.47], [-2.25, 6.751, 0.0], [2.25, 6.751, 0.0], [0.0, 6.751, 1.693], [0.0, 2.25, 1.693], [0.0, 0.0, 3.384], [0.0, 4.501, 3.384], [2.25, 4.501, 4.854], [-2.25, 4.501, 4.854], [-2.25, 6.751, 6.324], [2.25, 6.751, 6.324], [0.001, 6.751, 8.032], [0.001, 2.25, 8.038], [0.013, 4.505, 9.737], [-4.497, 4.496, 9.737], [-2.242, 4.5, 11.21], [2.258, 4.502, 11.231], [-2.273, 6.741, 12.701], [-2.202, 2.26, 12.705], [0.012, 6.752, 14.389], [0.016, 2.25, 14.492], [0.059, 4.565, 16.555], [-4.54, 4.436, 16.56], [2.262, 4.51, 18.215], [-2.537, 2.715, 18.659], [-1.923, 6.307, 18.669], [0.109, 4.066, 20.104], [-0.066, 0.45, 20.112], [0.022, 6.761, 20.803], [2.017, 2.534, 22.188], [-1.971, 1.985, 22.195], [-4.165, 4.152, 23.283], [-0.299, 4.864, 23.252], [2.274, 4.527, 24.428], [-2.548, 2.614, 25.714], [-1.884, 6.426, 25.65], [0.426, 4.185, 26.681], [-0.412, 0.336, 26.758], [0.019, 6.751, 27.861], [1.921, 2.47, 29.016], [-1.916, 2.027, 29.109], [-4.152, 4.076, 30.197], [-0.349, 4.882, 30.13]]}}], "notes_on_the_results": {"notes": ["in cell 1 the two interfaces together are rich in the semiconductor's anions, as the search could choose among a face's endings and add atoms; a real contact with fewer to draw on could have another barrier", "at electron barriers under 0.14 eV the Fermi level is inside r²SCAN's own conduction band, whose electrons may hold the barrier up", "the search could add or remove atoms at the chemical potentials given, as if from a reservoir, and the interface energy includes what that gained; had the two crystals been their only source, with pure elements left over or the alloy's proportions shifted, the same cells would give 0.59 J/m², or less if those elements reacted in turn", "along (001) this ordered alloy is a stack of pure planes, and the search tried only three of each face's four endings, so which parent compound's layer meets the contact, and a surplus of up to a plane, may come from that limit or from only a slight preference"]}, "run_times": ["structure search with the learned potential PET-MAD, 2 runs (61 to 64 atoms): 371 to 381 s each on 16 vCPUs (AMD EPYC).", "r²SCAN relaxation in our DFT code (61 atoms): 74 s on 16 vCPUs (AMD EPYC).", "r²SCAN single point in our DFT code (61 atoms): 154 s on 16 vCPUs (AMD EPYC)."]}